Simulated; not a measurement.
{"formula": "Gd3Ru4Ge13", "space_group": "Pm-3n", "property": "magnetic ground state among collinear orders", "method": {"name": "r²SCAN", "program": "dft", "known_error": "On compounds whose moments are Gd's in our tests, it told rightly whether a magnet has a net moment or is an antiferromagnet in 74 of 88, and gave a net moment to 14 of the 68 antiferromagnets. Its competing phases and elements may have used any of our builds. Put on one zero, their energies agreed within 0.13 meV per atom in nine of ten, but about one magnetic run in fifty ended in another state."}, "notes": ["The moments are spins alone, and a site's is that within a sphere whose radius is about 0.4 of its atom's shortest bond.", "The polarisation is averaged over about 0.1 eV.", "r²SCAN can choose the wrong magnetic order in a metal."], "caution": "Some of these results are doubtful; see the notes after them.", "values": {"magnetic_order": "ferrimagnetic", "kind_of_order_is_decided_in_this_method": false, "net_moment_μB_per_formula_unit": 7.05, "magnetisation_T": 0.22, "site_moments_μB": {"Gd": [7.07, -7.07], "Ru": -0.02}, "spin_polarisation_at_fermi_level_percent": 4, "list_of_orders": [{"order": "spins opposed in 2/3 of the Gd–Gd pairs at 4.51 Å and 2/3 at 5.52 Å", "energy_meV_per_magnetic_atom": -3.4}, {"order": "spins opposed in all of the Gd–Gd pairs at 4.51 Å and half at 5.52 Å", "energy_meV_per_magnetic_atom": -3.1}, {"order": "the ground state's order (spins opposed in 2/3 of the Gd–Gd pairs at 4.51 Å and half at 5.52 Å)", "energy_meV_per_magnetic_atom": -2.0}, {"order": "spins opposed in half of the Gd–Gd pairs at 4.51 Å and half at 5.52 Å", "energy_meV_per_magnetic_atom": -1.6}, {"order": "parallel spins", "energy_meV_per_magnetic_atom": 0}]}, "structure": {"cell": {"a": 9.02}, "sites": [["Gd", "6c", 0.25, 0, 0.5], ["Ru", "8e", 0.25, 0.25, 0.25], ["Ge", "2a", 0, 0, 0], ["Ge", "24k", 0, 0.1464, 0.2965]], "relaxed_in": "r²SCAN", "starting_structure": "a calculated one from the Materials Project"}, "ground_state": {"method": "r²SCAN", "program": "dft", "energy_above_hull_meV_per_atom": 66}, "notes_on_the_results": {"notes": ["By their coarse meshes of k-points, the list's energies can be several meV off.", "The magnetic order is undecided, since the lowest states are too close to rank with confidence. One of them has opposed spins and no net moment, and the values are for another. Spins are opposed in 2/3 of the Gd–Gd pairs at 4.51 Å and in half at 5.52 Å.", "No state is clearly lower than this one, of those found from eight collinear starts. The list's distances and energies, per Gd, are from rougher runs with fewer k-points, on the structure relaxed from parallel spins. With the full k-points, and relaxed only where that promised a gain, this state lies 2.8 meV per Gd below parallel spins. Relaxing this order promised next to no gain, so its structure is the one to which the parallel start relaxed. The list leaves out further states, from −1.0 up."]}}